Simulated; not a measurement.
{"formula": "EuMn2O8", "space_group": "P-3m1", "property": "orbital make-up of the electronic states", "method": {"name": "r²SCAN+rVV10, with Löwdin's projections of the states", "program": "our DFT code", "known_error": "In our tests on 61 crystals, our DFT code and VASP agreed within 0.05 eV on a centre and 1 point on a share nine times in ten, but another choice of orbitals often changes a share by 10 to 60% of itself, and typically moves a centre by 0.1 eV, or by 0.3 for an early metal's d and 0.7 for a metal's p."}, "notes": ["Our DFT code projects the states on free atoms' orbitals, made orthogonal by Löwdin's method, and our own script averages over energy, so counts and shares are approximate.", "A shell's centre is the mean energy of the middle 80% of its filled states, over all its element's atoms, and its marks are the means around their 10% and 90% points. Its count includes its share of the bonds, so a formally empty shell has one too.", "What a shell has below the lowest energy that is counted, as in the 2s bands of N, O and F, is left out, so its count can be short.", "Energies are from the Fermi level, and states are counted down to −12 eV. A shell may have gaps between its marks, so its centre is a mean and needn't be a level. Weight in a distant band can pull a mark far out, and the centre too.", "Densities of states are of both spins, and are converged to about 5%, except beside narrow peaks and in dips. Those at the Fermi level are averaged over about 0.1 eV, so beside a steep edge they take in its tail.", "The rest of the states lies in shells that aren't named, such as most elements' outer s, or in no orbital, as between the atoms. Most metals' empty p shells aren't projected on, so their neighbours' counts and shares take in part of that weight.", "The d shell of Eu is wide enough to take in part of the neighbours' states, so its weight in the filled states and at the Fermi level can be too high.", "These states are calculated without spin–orbit coupling, which would split Eu 4f.", "The remaining notes are on the crystal's structure and ground state.", "r²SCAN can make the volume of a compound of divalent Eu 5% too small. It also binds trivalent Eu too weakly, by about 0.6 eV for each Eu atom beyond its usual error, in our test against measurement."], "caution": "The crystal's structure or ground state is in some doubt; see the notes after the results.", "structure": {"cell": {"a": 6.033, "c": 4.902}, "sites": [["Eu", "1a", 0, 0, 0], ["Mn", "2d", "1/3", "2/3", 0.3671], ["O", "2d", "1/3", "2/3", 0.688], ["O", "6i", 0.1869, 0.8131, 0.2611]], "relaxed_in": "r²SCAN+rVV10", "starting_structure": "a guess, made by putting other elements into another crystal's structure, and relaxing or resizing it with learned potentials"}, "values": {"filled_shells": {"Eu 5d": {"electrons_per_atom": 0.9, "centre_eV": -4.65, "lower_mark_eV": -6.5, "upper_mark_eV": -2.3}, "Eu 4f": {"electrons_per_atom": 6.4, "centre_eV": -0.67, "lower_mark_eV": -1.2, "upper_mark_eV": -0.3}, "Mn 3d": {"electrons_per_atom": 4.7, "centre_eV": -5.95, "lower_mark_eV": -6.5, "upper_mark_eV": -4.4}, "O 2p": {"electrons_per_atom": 4.6, "centre_eV": -3.9, "lower_mark_eV": -6.2, "upper_mark_eV": -2.1}}, "states_at_the_fermi_level_per_eV_per_atom": 0.43, "mean_states_per_eV_per_atom_in_ranges_from_the_fermi_level": {"−1.5 to 0 eV": 0.42, "−0.3 to 0 eV": 0.27, "0 to 0.3 eV": 0.46, "0 to 1.5 eV": 0.49}, "shares_at_the_fermi_level_percent": {"Eu 4f": 60, "O 2p": 19, "Mn 3d": 18, "Eu 5d": 1, "the rest": 2}, "states_at_the_fermi_level_per_eV_per_atom_of_its_element": {"Eu 5d": 0.071, "Eu 4f": 2.81, "Mn 3d": 0.42, "O 2p": 0.11}}, "ground_state": {"method": "r²SCAN+rVV10", "program": "our DFT code", "energy_above_hull_meV_per_atom": 207, "magnetic_order": "ferromagnetic"}, "notes_on_the_results": {"notes": ["Within 1.5 eV of the Fermi level the density of states, per eV and atom and averaged over about 0.1 eV, is highest (1.09) at −0.85 eV. It stays above half of that from −0.97 to −0.73 eV. Unaveraged, it is under 0.002, as in a gap or a very light band, from about −1.86 to −1.01 eV.", "The remaining notes are on the crystal's structure and ground state.", "The crystal's relaxation moved far from the starting structure.", "Its Eu has a moment of about 6 μB, which marks it as trivalent, or nearly so. The real trivalent ion has no moment in its ground state, since its orbital moment, which is left out here, cancels its spin. r²SCAN+rVV10 also puts its one empty majority-spin 4f level at or just above the Fermi level, which closes any real gap or makes it far too narrow.", "r²SCAN puts europium's filled 4f states too high, which often closes a gap, and then makes its magnetic order unreliable. In that functional the crystal's electrons nearly fill whole bands, so the real one may well be a semiconductor.", "r²SCAN+rVV10 can choose the wrong magnetic order in a metal."]}, "run_times": {"this_property": ["Our DFT code, r²SCAN+rVV10 single point with density of states (11 atoms, 7×7×7 k-mesh, 2,366-point k-mesh for the density of states, spin-polarised): 63 s on 16 vCPUs (Intel Xeon)."]}}